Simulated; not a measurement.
{"formula": "Rb4PtO2", "space_group": "R-3m", "property": "relaxed structure and formation energy", "method": {"name": "r²SCAN+rVV10", "program": "our DFT code"}, "notes": ["A learned potential took the relaxation's first steps, and DFT finished it. No distortion of lower symmetry was looked for, except any that an order of spins or orbitals brings, so the crystal may be unstable against one.", "The values with spin–orbit coupling rest on a further run, with no atom moved. All the others leave it out. In our tests on six compounds, our DFT code and VASP differed by 0.01 eV per atom on average in the coupling's effect on the formation energy.", "The hull is built from a list of measured and predicted phases of these elements, in the same method. Most of those were relaxed by a learned potential and then loosely by DFT, which in a few left the potential's cell as it was.", "In our tests the cohesive energies of 22 transition metals missed by 0.4 eV per atom on average, and a compound carries its elements' errors in proportion.", "A label such as Rb1 counts that element's sites, in the structure's order.", "The formation energy is relative to bcc Rb, fcc Pt and O₂ molecules.", "Our list of phases has no other structure of this formula, so none was compared.", "In our tests on compounds of Rh, Ir, Pd, Pt or Au with oxygen or a halogen, the gap in r²SCAN+rVV10 was typically 30 to 50% narrower than HSE06's, which may itself be too wide.", "With spin–orbit coupling a gap in r²SCAN+rVV10 is usually too narrow, so it needn't be nearer the real one than the gap without."], "values": {"formation_energy_eV_per_atom": -0.932, "energy_above_hull_meV_per_atom": 47, "cohesive_energy_eV_per_atom": 3.1, "band_gap_eV": 1.25, "gap_is_direct": false, "least_direct_gap_eV": 1.31, "density_g_per_cm3": 5.64, "volume_Å3_per_atom": 23.93, "magnetic_order": "none", "formation_energy_with_spin_orbit_eV_per_atom": -0.916, "band_gap_with_spin_orbit_eV": 1.09, "least_direct_gap_with_spin_orbit_eV": 1.12, "dimensions_of_bonding": 3, "is_polar": false, "nearest_neighbours_Å": {"Pt–O": 2.07, "Rb–O": 2.66}, "neighbours": {"Rb1": "4 O (1 at 2.66 and 3 at 3.01 Å) [RbO₄, with angles of 102 and 116°]", "Rb2": "3 O at 3.05 Å [RbO₃, with angles of 114°]", "Pt": "2 O at 2.07 Å (180° apart)", "O": "1 Pt at 2.07 Å and 7 Rb (1 at 2.66, 3 at 3.01 and 3 at 3.05 Å) [distorted OPtRb₇ cube]"}, "shortest_distances_of_other_pairs_Å": {"Rb–Pt": 3.22, "Rb–Rb": 3.26}, "lowest_mixture_of_other_formulas": [{"formula": "Rb2O", "space_group": "Fm-3m", "share_of_atoms": 0.571, "formation_energy_eV_per_atom": -1.123, "structure_is_from": "the Materials Project"}, {"formula": "Rb3PtO2", "space_group": "Pnnm", "share_of_atoms": 0.286, "formation_energy_eV_per_atom": -1.064, "structure_is_from": "OQMD"}, {"formula": "RbPt2", "space_group": "Cmce", "share_of_atoms": 0.143, "formation_energy_eV_per_atom": -0.23, "structure_is_by_analogy": true}], "energy_above_that_mixture_meV_per_atom": 47}, "structure": {"cell": {"a": 5.111, "c": 22.211}, "sites": [["Rb", "6c", 0, 0, 0.2128], ["Rb", "6c", 0, 0, 0.3914], ["Pt", "3a", 0, 0, 0], ["O", "6c", 0, 0, 0.0933]], "relaxed_in": "r²SCAN+rVV10", "before_relaxation": {"source": "a calculated one from the Alexandria database", "space_group": "R-3m", "cell": {"a": 5.27, "c": 22.674}, "sites": [["Rb", "6c", 0, 0, 0.2113], ["Rb", "6c", 0, 0, 0.3892], ["Pt", "3a", 0, 0, 0], ["O", "6c", 0, 0, 0.0923]]}}, "notes_on_the_results": {"notes": ["No moments survive from a start with parallel spins.", "The band gap is indirect, from the zone-boundary point k = (0.5, 0, 0.5) to Γ. The least direct gap lies at Γ. Here k is in the reciprocal axes of the conventional cell."], "on_the_method": {"known_error": "On compounds with a large volume per atom in our tests, it missed measured formation enthalpies by 0.06 eV per atom and volumes by 1.7% on average. Its competing phases and elements may have used any of our builds. Put on one zero, their energies agreed within 0.13 meV per atom in nine of ten, but about one magnetic run in fifty ended in another state."}}, "run_times": {"relaxation_and_ground_state": ["The learned potential PET-MAD, first guess at the structure, which DFT may not use (7 atoms): 24 s on 4 vCPUs (Intel Xeon).", "Our DFT code, r²SCAN+rVV10 single point, 3 runs (7 atoms): from 5 s (49 k-points) to 9 s (256 k-points) on 4 vCPUs (Intel Xeon), summing to 22 s.", "Our DFT code, r²SCAN+rVV10 relaxation (7 atoms, 64 k-points, 5 steps): 11 s on 4 vCPUs (Intel Xeon).", "Our DFT code, r²SCAN+rVV10 single point with band energies, 2 runs (7 atoms, 64 k-points): 6 s (bands at 20 k-points) and 8 s (bands at 50 k-points) on 4 vCPUs (Intel Xeon).", "Our DFT code, r²SCAN+rVV10+SOC single point with band energies (7 atoms, 49 k-points, bands at 9 k-points): 11 s on 4 vCPUs (Intel Xeon).", "Our DFT code, r²SCAN+rVV10+SOC single point with band energies (7 atoms, 49 k-points, with a search for the band edges over many further k-points): 8 s on 16 vCPUs (Intel Xeon).", "Together these used 7.6 vCPU-minutes."]}}